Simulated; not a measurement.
{"material": "amorphous Al₇₈B₁₃Si₉ oxynitride with 10% N", "family": "silicate glasses and oxynitrides", "design": {"base": "Al", "second": "B", "second_percent": 13, "third": "Si", "third_percent": 9, "fourth": null, "fourth_percent": 0, "nitrogen": 10}, "nominal_atomic_percent": {"Al": 31.56, "B": 5.26, "N": 5.95, "O": 53.58, "Si": 3.64}, "method": "One cell of this glass, which learned potentials quenched from the melt and DFT then relaxed. One cell's values scatter about the glass's. Springs kept the hot anions from pairing. So fast a quench leaves more disorder than a real glass has, and the composition may really crystallise or unmix. VASP then calculated the cells in r²SCAN+rVV10 at one k-point, without spin. A cell counts as relaxed if no force is over 0.15 eV/Å. A learned potential proposes how the ions follow a strain or a field, and directions in which it slides are pinned. That can leave one cell's modulus a fifth too high. The moduli are Voigt's averages, an upper bound. Neighbours are counted within 1.32 times the cation's usual distance to its three nearest anions, and their means are over the cations. The mean bond length averages each kind of bond's median. The formation energy is from the elements' crystals and molecules, whose runs had their own cutoff and k-meshes, with no correction. The electrons' responses are plain r²SCAN's. The spectrum is of independent electrons on a finer mesh, with the empty bands raised by HSE06's shift. Tauc's line is fitted where α is 30,000 to 200,000 per cm, and no gap is given where it ends well below the cells' lowest transitions. The index is at 633 nm, from ε∞ in a finite field, with that spectrum's dispersion.", "check_against_measurements": {"summary": "Against measurements on dense films and bulk glasses of oxides and oxynitrides, this method's mean error, and its root-mean-square error in a change, were: density 1% low and 5% (45 cases); Young's modulus 18% low and 21% (29 cases); index 1% high and 3% (34 cases); dielectric constant κ 3% low and 37% (76 cases); Tauc gap 13% low and 23% (31 cases, and 1 with no value). Over amorphous materials of all sorts, they were 1% high and 2% for 50 bond lengths, and 1% high and 13% for 53 coordination numbers. No formation energy or thermal conductivity was compared.", "properties": {"density": {"bar": "met", "least_change_taken_as_resolved": "12%"}, "Young's modulus": {"bar": "missed, with an error in a change of 21% (23% among films), against a bar of 11% and 64% for predicting no change", "least_change_taken_as_resolved": "26%"}, "refractive index": {"bar": "missed, with an error in a change of 4.1% among films, against a bar of 3.5% and 19% for predicting no change", "least_change_taken_as_resolved": "7%"}, "dielectric constant κ": {"bar": "missed, with an error in a change of 37% (45% among films), against a bar of 15% and 90% for predicting no change", "least_change_taken_as_resolved": "57%"}, "Tauc gap": {"bar": "missed, with an error in a change of 23%, against a bar of 9% and 39% for predicting no change", "least_change_taken_as_resolved": "26%"}, "mean bond length": {"bar": "missed, with an error in a change of 2.7% among films, against a bar of 2% and 22% for predicting no change", "least_change_taken_as_resolved": "4%"}, "mean coordination number": {"bar": "missed, with an error in a change of 13% (15% among films), against a bar of 10% and 69% for predicting no change", "least_change_taken_as_resolved": "17%"}}}, "atoms_in_the_cell": {"Al": 31, "B": 5, "N": 6, "O": 53, "Si": 4}, "density_g_per_cm3": 2.953, "youngs_modulus_gpa": 131.474, "mean_coordination": 4.275, "mean_bond_length_angstrom": 1.767, "formation_energy_ev_per_atom": -2.854, "static_dielectric_constant": 8.347, "refractive_index": 1.684, "tauc_gap_ev": 5.453, "bulk_modulus_gpa": 97.796, "shear_modulus_gpa": 51.52, "electronic_dielectric_constant": 2.789, "hse06_gap_between_levels_at_gamma_ev": 5.005, "failures": [], "structure_from_the_learned_potential": {"cubic_cell_side_angstrom": 10.288, "positions_angstrom": {"Al": [[0.336, 5.558, 5.222], [5.497, 2.163, 2.191], [8.241, 0.254, 4.37], [7.038, 6.424, 7.406], [4.589, 5.094, 1.783], [4.961, 0.093, 0.518], [8.448, 1.361, 6.992], [6.578, 9.127, 7.011], [1.538, 3.953, 2.574], [6.351, 1.809, 8.465], [2.35, 1.114, 5.607], [4.789, 8.239, 3.3], [4.209, 8.306, 6.058], [1.511, 7.01, 7.188], [9.104, 8.544, 0.976], [5.58, 1.251, 5.597], [8.687, 2.839, 10.244], [8.161, 5.802, 1.752], [1.447, 3.328, 10.286], [6.009, 7.778, 0.762], [4.695, 6.451, 8.397], [0.642, 6.33, 0.159], [2.619, 4.027, 6.822], [9.551, 8.051, 8.241], [3.848, 2.993, 4.359], [0.391, 8.546, 4.721], [3.771, 0.301, 8.235], [2.585, 1.185, 2.245], [0.604, 2.479, 7.859], [6.616, 4.583, 0.069], [3.034, 5.917, 4.402]], "B": [[3.37, 4.235, 9.11], [7.584, 9.646, 9.274], [7.781, 1.032, 1.598], [8.753, 4.143, 6.57], [0.895, 10.111, 7.086]], "N": [[1.861, 7.638, 0.629], [5.541, 7.413, 6.993], [6.367, 6.081, 1.277], [1.284, 2.628, 6.086], [2.326, 3.296, 8.669], [7.439, 0.254, 8.185]], "O": [[8.024, 1.024, 2.912], [2.527, 9.785, 2.169], [7.675, 8.461, 1.963], [8.032, 7.927, 7.361], [3.437, 4.014, 2.826], [5.03, 8.924, 1.697], [0.288, 2.965, 3.423], [4.832, 9.85, 7.018], [4.55, 7.283, 10.019], [8.009, 5.186, 6.776], [4.133, 1.341, 1.505], [6.334, 5.686, 8.866], [3.899, 4.884, 7.978], [9.383, 6.807, 0.864], [4.083, 6.537, 3.08], [9.127, 1.515, 5.262], [1.233, 7.908, 3.374], [0.712, 8.815, 7.617], [8.695, 1.255, 0.653], [3.96, 1.902, 6.013], [3.578, 4.453, 5.342], [1.335, 5.261, 6.707], [6.369, 7.858, 4.08], [8.913, 8.89, 4.257], [2.899, 7.381, 8.333], [8.349, 4.313, 0.847], [7.111, 3.057, 9.41], [6.65, 2.147, 6.743], [4.158, 9.219, 4.582], [0.126, 7.192, 5.807], [3.74, 4.618, 0.075], [6.915, 10.231, 5.496], [10.191, 0.789, 7.564], [2.26, 0.375, 7.351], [6.446, 0.985, 1.245], [8.806, 9.004, 9.586], [2.662, 1.676, 3.928], [1.415, 5.296, 3.873], [10.245, 2.851, 9.495], [8.539, 6.364, 3.401], [0.999, 10.026, 5.538], [1.074, 4.802, 0.949], [0.056, 9.435, 1.658], [3.51, 9.612, 9.726], [2.846, 7.17, 5.763], [4.877, 1.266, 9.189], [5.442, 2.178, 3.973], [1.711, 2.444, 1.437], [9.468, 4.162, 5.338], [5.737, 3.702, 1.472], [9.065, 3.061, 7.355], [0.232, 6.645, 8.712], [6.466, 9.167, 9.921]], "Si": [[7.829, 7.81, 3.492], [1.443, 8.664, 1.96], [3.086, 8.025, 9.854], [0.012, 2.707, 4.949]]}}, "structure_relaxed_by_dft": {"cubic_cell_side_angstrom": 10.285, "positions_angstrom": {"Al": [[0.325, 5.56, 5.216], [5.493, 2.169, 2.183], [8.234, 0.258, 4.374], [7.03, 6.429, 7.396], [4.597, 5.097, 1.783], [4.973, 0.086, 0.516], [8.447, 1.36, 6.996], [6.562, 9.126, 7.008], [1.542, 3.946, 2.57], [6.346, 1.821, 8.465], [2.354, 1.108, 5.605], [4.775, 8.237, 3.301], [4.195, 8.302, 6.064], [1.506, 7.004, 7.184], [9.105, 8.548, 0.975], [5.593, 1.288, 5.592], [8.691, 2.844, 10.246], [8.164, 5.797, 1.763], [1.456, 3.321, 10.279], [6.014, 7.774, 0.765], [4.694, 6.45, 8.39], [0.636, 6.323, 0.161], [2.616, 4.025, 6.817], [9.545, 8.042, 8.232], [3.845, 2.998, 4.353], [0.384, 8.545, 4.721], [3.766, 0.296, 8.244], [2.587, 1.173, 2.246], [0.602, 2.475, 7.856], [6.616, 4.587, 0.068], [3.028, 5.915, 4.399]], "B": [[3.382, 4.234, 9.102], [7.58, 9.647, 9.271], [7.786, 1.028, 1.598], [8.748, 4.143, 6.571], [0.898, 10.105, 7.094]], "N": [[1.86, 7.632, 0.632], [5.534, 7.41, 6.988], [6.371, 6.076, 1.292], [1.285, 2.625, 6.083], [2.336, 3.29, 8.661], [7.43, 0.26, 8.185]], "O": [[8.028, 1.018, 2.912], [2.535, 9.769, 2.178], [7.676, 8.461, 1.958], [8.025, 7.939, 7.35], [3.437, 4.011, 2.82], [5.034, 8.917, 1.701], [0.291, 2.954, 3.415], [4.818, 9.839, 7.027], [4.557, 7.28, 10.012], [8.013, 5.193, 6.78], [4.137, 1.327, 1.509], [6.34, 5.69, 8.867], [3.902, 4.889, 7.962], [9.382, 6.808, 0.873], [4.079, 6.534, 3.078], [9.124, 1.515, 5.263], [1.216, 7.895, 3.373], [0.718, 8.805, 7.622], [8.698, 1.252, 0.645], [3.963, 1.906, 6.006], [3.572, 4.453, 5.335], [1.329, 5.256, 6.699], [6.36, 7.87, 4.074], [8.907, 8.894, 4.264], [2.893, 7.369, 8.334], [8.353, 4.311, 0.858], [7.115, 3.06, 9.412], [6.652, 2.167, 6.746], [4.139, 9.21, 4.585], [0.117, 7.191, 5.808], [3.744, 4.631, 0.072], [6.909, 10.246, 5.507], [10.182, 0.783, 7.564], [2.258, 0.385, 7.359], [6.448, 0.986, 1.243], [8.798, 8.987, 9.581], [2.663, 1.674, 3.926], [1.412, 5.288, 3.871], [10.249, 2.852, 9.491], [8.542, 6.368, 3.411], [1.01, 10.018, 5.535], [1.078, 4.797, 0.945], [0.063, 9.441, 1.653], [3.511, 9.605, 9.73], [2.835, 7.165, 5.763], [4.877, 1.264, 9.186], [5.446, 2.19, 3.967], [1.722, 2.434, 1.431], [9.463, 4.159, 5.328], [5.736, 3.701, 1.459], [9.068, 3.057, 7.352], [0.229, 6.638, 8.712], [6.457, 9.167, 9.922]], "Si": [[7.825, 7.818, 3.495], [1.443, 8.656, 1.963], [3.088, 8.016, 9.855], [0.011, 2.704, 4.944]]}}, "run_times": ["melt and quench on the learned potential PET-MAD-S 1.6 (with VASP's single points, to correct its pressure), 6 runs (99 to 101 atoms): 4,164 to 7,810 s each on 4 vCPUs (AMD EPYC).", "r²SCAN+rVV10 relaxation in VASP, 6 runs (99 to 101 atoms): 129 to 277 s each on 16 vCPUs (AMD EPYC, Intel Xeon).", "r²SCAN response to a field in VASP, 4 runs (99 to 101 atoms): 257 to 974 s each on 16 vCPUs (Intel Xeon).", "r²SCAN+rVV10 force constants in VASP, 4 runs (99 to 101 atoms): 289 to 742 s each on 16 vCPUs (AMD EPYC, Intel Xeon).", "r²SCAN+rVV10 elastic constants in VASP, 6 runs (99 to 101 atoms): 430 to 745 s each on 16 vCPUs (AMD EPYC, Intel Xeon).", "HSE06 levels in VASP, 4 runs (99 to 101 atoms): 62 to 134 s each on 16 vCPUs (AMD EPYC, Intel Xeon).", "r²SCAN optical spectrum in VASP, 4 runs (99 to 101 atoms): 140 to 426 s each on 16 vCPUs (AMD EPYC, Intel Xeon)."]}